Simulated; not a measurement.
{"what": "The least recoil energy that knocks SiF off a surface, as in sputtering and in the ion step of plasma atomic layer etching", "surface": "Si(100)-(2×1), with one H on each dimer atom, then modified (H replaced by F: 6 in the cell, or 5.1 per nm²)", "kick": "It's given to the group SiF, led by its Si, along the outward normal. All its atoms get the same velocity, whereas a real collision usually hits one. Of a recoil of the Si alone, only 60% would be the motion of the group as a whole, so its threshold could be quite different.", "series": "Other records change the material, its ending, the modifier, its coverage, the kicked atoms or the angle.", "method": "Born–Oppenheimer molecular dynamics in plane-wave PAW DFT, with r²SCAN in VASP, a cutoff of 400 eV and no dipole correction. It has a shifted 2×2 mesh, Gaussian smearing of 0.08 eV, whose free energy it follows, and the PAW files F, H and Si.", "search": "The kicked atoms are given one common velocity, and the rest start still, at 0 K. Velocity Verlet moves them on VASP's forces, with no thermostat and a time step that keeps each move under about 0.1 Å. As bonds stretch, the electrons are solved again from spin-polarised starts, and a lower state is taken. A trial near the threshold then goes back to about where that state became the lower. The energy that it still gains is added to the outward motion of the kicked atoms and their ligands. A trial ends once the leading atom has turned back, or has come clear, with whatever it carries, by 2.5 Å more than the covalent radii's sum and at least 4 Å, or by 0.8 Å less once it's over the whole slab and pulled by under 0.2 eV/Å. One that does neither in 1.6 ps or 700 steps, or that nears the slab's next image, counts as not leaving. One that is clear counts as leaving if it has energy to spare. That is its kinetic energy along the normal, less the binding that remains and the numerical drift of the total energy, of which a hot molecule, or one with atoms that weren't kicked, is charged only its rise's share. The binding comes from the slab and the fragment calculated apart, each neutral and as it stands. Kicks are tried until one that takes it off and one that doesn't lie within 6%. That assumes that a stronger kick never does less, which can fail where the atom runs into others or can take them with it. Where that seemed likely, a weaker kick was tried too.", "limits": "This is one site and one direction, and counts only the first flight. What leaves is taken to be neutral, and the electrons stay in their lowest state that was found. Their total spin is free to change, which a real flight may be too quick for, and would then cost more. There are no vibrations, which would spread the threshold, and no spin–orbit coupling, which would lower it for a heavy open-shell atom. It isn't the ion energy at which sputtering begins, since an ion passes on only part of its energy, and that has to be turned outwards.", "check_against_measurements": "Three thresholds in r²SCAN were checked against electron-beam damage. A threshold's largest part is the energy to free an atom, which was checked by 24 elements' cohesive energies, without zero-point or spin–orbit terms. In r²SCAN those are a mean of 0.36 eV (6%) off, and the differences between elements 0.51 eV (25%), of which 94% have the right sign. The three thresholds meet the marks that were set beforehand, but those differences miss theirs, of 20%, so a comparison between elemental solids is rough. Si's own cohesive energy is 4.67 eV, 0.2% over its sublimation enthalpy at 298 K (CODATA, 1989). Its bonds to other elements weren't checked.", "slab": "F₆H₁₈Si₅₆, over 118 Å². The slab was cut from the bulk crystal, with 7 atomic layers and an H-capped back. The lowest 2 layers and their H are held. Of the surface before its modification: This is the flat monohydride, whereas a wafer that was last cleaned in HF is rougher and richer in H. The modified layer is the lowest, in r²SCAN+rVV10 in our DFT code, of those that learned potentials proposed after 6,988 trial structures. A plasma leaves a layer that is less ordered, and often thicker. Its lattice is r²SCAN+rVV10's, from our DFT code. Its free atoms were relaxed in r²SCAN in VASP, to a largest force of 0.04 eV/Å.", "threshold_in_r²SCAN": {"eV": 8.27, "between_eV": [8.161, 8.61], "found": "where the spare energy vanishes, by interpolation", "the_Si_leaves_just_above_it_as": "SiF", "ratio_to_the_frozen_removal_energy": 1.31, "note": "After a kick of 8.161 eV, SiF comes clear, but too slowly along the normal to get away. It then still has 0.7 eV of sideways motion, and wasn't followed further, so it might bounce off, and a kick under this threshold remove it in the end."}, "the_kicked_atoms": {"about": "In r²SCAN, before the kick. Bonds are judged by distance, up to 1.25 times the covalent radii's sum, but none is counted between a compound's cations, and only one for an H on a non-metal. Bader's charges scatter by about 0.1 e between like atoms, and divide a bond between the host's own atoms unreliably.", "kicked_mass_Da": 47.1, "depth_of_the_Si_under_the_highest_atom_Å": 1.52, "bonds_to_the_rest_Å": {"Si–Si": [2.35, 2.35, 2.41]}, "bonds_within_the_group_Å": {"Si–F": [1.61]}, "Bader_charges_e": {"the_kicked_Si": 0.8, "the_whole_group": -0.05, "mean_of_the_atoms_that_hold_it": {"Si": 0.2}}, "the_slab's_gap_on_these_k_points_eV": 1.49}, "frozen_removal_energy": {"about": "The energy to take the kicked atoms far away with every atom frozen, theirs and the slab's, as single points on the r²SCAN structure. The slab and the free atoms are each neutral, and each the lowest that a few starting spins led to. The other methods start from r²SCAN's electronic states, and only rVV10 has long-range dispersion. Nothing relaxes, so it's more than a desorption energy.", "eV": {"r²SCAN": 6.33, "r²SCAN+rVV10": 6.5, "PBEsol": 6.31, "RPBE": 5.61, "HSE06": 6.4}, "the_methods": "agree that it costs energy", "spread_eV": 0.89, "spread_%_of_r²SCAN's": 14.1, "moments_in_r²SCAN_μB": {"free SiF": 1, "the slab that is left": 1.0}}, "trials_in_r²SCAN": [{"kick_eV": 8.161, "outcome": "SiF comes clear, but would fall back", "after_fs": 205, "steps_calculated": 145, "highest_rise_of_the_group's_centre_Å": 4.51, "kinetic_energy_along_the_normal_eV": 0.11, "binding_that_remains_eV": 0.21, "spare_eV": -0.12, "gained_by_changes_of_spin_state_eV": 0.03, "drift_of_the_total_energy_%_of_the_kick": 1.0}, {"kick_eV": 8.61, "outcome": "SiF leaves", "after_fs": 153, "steps_calculated": 109, "highest_rise_of_the_group's_centre_Å": 4.48, "drift_of_the_total_energy_%_of_the_kick": -0.4}, {"kick_eV": 9.166, "outcome": "SiF leaves", "after_fs": 123, "steps_calculated": 88, "highest_rise_of_the_group's_centre_Å": 4.37, "kinetic_energy_along_the_normal_eV": 1.45, "binding_that_remains_eV": 0.3, "spare_eV": 1.09, "gained_by_changes_of_spin_state_eV": 0.04, "drift_of_the_total_energy_%_of_the_kick": 1.1}], "tests_of_the_method": {"The frozen removal energy in r²SCAN on a Γ-centred 3×3 mesh": {"eV": 6.33, "difference_eV": 0.0, "difference_%": 0.0}}, "structure": {"about": "In Å, with atoms counted from 0.", "cell": [[10.872, 0.0, 0.0], [0.0, 10.872, 0.0], [0.0, 0.0, 24.4]], "symbols": ["Si", "Si", "Si", "Si", "Si", "Si", "Si", "Si", "Si", "Si", "Si", "Si", "Si", "Si", "Si", "Si", "H", "H", "H", "H", "H", "H", "H", "H", "H", "H", "H", "H", "H", "H", "H", "H", "Si", "Si", "Si", "Si", "Si", "Si", "Si", "Si", "Si", "Si", "Si", "Si", "Si", "Si", "Si", "Si", "Si", "Si", "Si", "Si", "Si", "Si", "Si", "Si", "Si", "Si", "Si", "Si", "Si", "Si", "Si", "Si", "Si", "Si", "Si", "Si", "Si", "Si", "Si", "Si", "F", "F", "H", "F", "F", "F", "H", "F"], "positions": [[5.436, 5.436, 2.928], [8.154, 8.154, 2.928], [5.436, 0.0, 2.928], [8.154, 2.718, 2.928], [0.0, 5.436, 2.928], [2.718, 8.154, 2.928], [0.0, 0.0, 2.928], [2.718, 2.718, 2.928], [9.513, 6.795, 4.287], [1.359, 9.513, 4.287], [9.513, 1.359, 4.287], [1.359, 4.077, 4.287], [4.077, 6.795, 4.287], [6.795, 9.513, 4.287], [4.077, 1.359, 4.287], [6.795, 4.077, 4.287], [4.63, 4.63, 2.006], [6.242, 6.242, 2.006], [7.348, 7.348, 2.006], [8.959, 8.959, 2.006], [4.632, 10.068, 2.0], [6.239, 0.804, 2.0], [7.35, 1.914, 2.0], [8.957, 3.522, 2.0], [0.804, 6.239, 2.0], [10.068, 4.632, 2.0], [3.522, 8.957, 2.0], [1.914, 7.35, 2.0], [0.806, 0.806, 2.006], [10.066, 10.066, 2.006], [1.912, 1.912, 2.006], [3.524, 3.524, 2.006], [8.174, 5.415, 5.642], [0.021, 8.133, 5.643], [8.136, 0.018, 5.644], [10.848, 2.741, 5.643], [1.361, 6.793, 7.07], [4.075, 9.515, 7.077], [1.357, 1.361, 6.92], [4.079, 4.076, 6.931], [0.005, 5.438, 8.468], [2.716, 8.15, 8.468], [0.01, 0.0, 8.249], [2.718, 2.708, 8.248], [4.142, 6.73, 9.723], [6.86, 9.449, 9.723], [4.023, 1.425, 9.729], [6.729, 4.132, 9.729], [3.239, 4.916, 10.923], [5.946, 7.644, 10.921], [2.221, 0.498, 10.92], [4.944, 3.21, 10.957], [13.61, -0.02, 5.642], [5.456, 2.697, 5.643], [13.572, -5.418, 5.644], [16.284, -2.694, 5.643], [6.797, 1.357, 7.07], [9.511, 4.079, 7.077], [6.793, -4.075, 6.92], [9.515, -1.36, 6.931], [5.441, 0.002, 8.468], [8.152, 2.714, 8.468], [5.446, -5.435, 8.249], [8.154, -2.727, 8.248], [9.577, 1.294, 9.723], [12.296, 4.013, 9.723], [9.459, -4.011, 9.729], [12.165, -1.304, 9.729], [8.674, -0.52, 10.923], [11.382, 2.208, 10.921], [7.657, -4.938, 10.92], [10.379, -2.225, 10.957], [8.258, -0.104, 12.425], [8.045, 5.547, 12.439], [5.306, 2.848, 12.353], [2.609, 0.111, 12.439], [5.555, 8.036, 12.436], [2.822, 5.332, 12.425], [10.741, -2.588, 12.353], [10.991, 2.6, 12.436]], "held_atoms": [0, 1, 2, 3, 4, 5, 6, 7, 8, 9, 10, 11, 12, 13, 14, 15, 16, 17, 18, 19, 20, 21, 22, 23, 24, 25, 26, 27, 28, 29, 30, 31], "kicked_atoms": [48, 77], "direction_of_the_kick": [0, 0, 1], "moves_of_over_0.2_Å_by_the_end_of_the_trial_at_8.61_eV": {"Si 43": [0.12, 0.11, 0.22], "Si 44": [-0.4, -0.26, 0.04], "Si 46": [0.13, 0.02, 0.29], "Si 47": [-0.03, -0.14, 0.29], "Si 48": [0.3, -0.27, 4.64], "Si 49": [-0.27, -0.2, 0.04], "Si 51": [0.32, -0.32, 0.57], "Si 62": [-0.11, -0.12, 0.21], "Si 65": [0.26, 0.41, 0.04], "Si 69": [0.19, 0.28, 0.05], "H 74": [0.8, -0.81, 0.07], "F 76": [-0.03, -0.19, 0.1], "F 77": [1.54, -1.59, 4.24]}}, "run_times": ["r²SCAN relaxation in VASP (80 atoms): 296 s on 32 vCPUs (AMD EPYC).", "single point in VASP (r²SCAN), 8 runs (78 to 80 atoms): 85 to 477 s each on 32 vCPUs (AMD EPYC, Intel Xeon).", "single points of a free atom or molecule in VASP, in several spin states (r²SCAN), 5 runs (2 atoms): 43 to 79 s each on 16 vCPUs (AMD EPYC).", "a leg of a r²SCAN trajectory in VASP, 11 runs (80 atoms): 1,822 to 4,856 s each on 32 vCPUs (AMD EPYC, Intel Xeon).", "single points in VASP (r²SCAN, r²SCAN+rVV10, PBEsol, RPBE), 2 runs (78 to 80 atoms): 200 to 644 s each on 32 vCPUs (AMD EPYC, Intel Xeon).", "single points of a free atom or molecule in VASP, in several spin states (r²SCAN, r²SCAN+rVV10, PBEsol, RPBE) (2 atoms): 65 s on 16 vCPUs (Intel Xeon).", "r²SCAN single point in VASP, with Bader's charges by critic2 (80 atoms): 139 s on 32 vCPUs (Intel Xeon).", "single points in VASP (r²SCAN, HSE06), 2 runs (78 to 80 atoms): 710 to 1,858 s each on 32 vCPUs (AMD EPYC, Intel Xeon).", "single points of a free atom or molecule in VASP, in several spin states (r²SCAN, HSE06) (2 atoms): 55 s on 16 vCPUs (Intel Xeon)."]}